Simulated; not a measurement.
{"formula": "Na4WO5", "space_group": "P-1", "property": "orbital make-up of the electronic states", "method": {"name": "r²SCAN, with Löwdin's projections of the states", "program": "our DFT code", "known_error": "In our tests on 61 crystals, our DFT code and VASP agreed within 0.05 eV on a centre and 1 point on a share nine times in ten, but another choice of orbitals often changes a share by 10 to 60% of itself, and typically moves a centre by 0.1 eV, or by 0.3 for an early metal's d and 0.7 for a metal's p."}, "notes": ["Our DFT code projects the states on free atoms' orbitals, made orthogonal by Löwdin's method, and our own script averages over energy, so counts and shares are approximate.", "A shell's centre is the mean energy of the middle 80% of its filled states, over all its element's atoms, and its marks are the means around their 10% and 90% points. Its count includes its share of the bonds, so a formally empty shell has one too.", "What a shell has below the lowest energy that is counted, as in the 2s bands of N, O and F, is left out, so its count can be short.", "Energies are from the valence-band top, and states are counted down to −12 eV. A shell may have gaps between its marks, so its centre is a mean and needn't be a level. Weight in a distant band can pull a mark far out, and the centre too.", "The shares of the highest filled and the lowest empty state are means over any states that are degenerate with them. Those within 0.3 eV can differ, since a flatter band nearby can outweigh that state.", "The rest of the states lies in shells that aren't named, such as most elements' outer s, or in no orbital, as between the atoms. Most metals' empty p shells aren't projected on, so their neighbours' counts and shares take in part of that weight.", "These states are calculated without spin–orbit coupling, which would split W 5d.", "The remaining notes are on the crystal's structure and ground state.", "A crystal with this formula and space group has been made, but this one began from another, predicted structure, and needn't have the same arrangement of atoms.", "In a wide-gap oxide of Ti, V, Nb, Ta, Mo or W, the gap in r²SCAN is typically 0 to 15% below the measured edge of absorption, by our tests."], "structure": {"cell": {"a": 5.639, "b": 6.421, "c": 7.207, "alpha": 103.77, "beta": 98.83, "gamma": 106.12}, "sites": [["Na", "1a", 0, 0, 0], ["Na", "1c", 0, 0.5, 0], ["Na", "2i", 0.1789, 0.3928, 0.3865], ["Na", "2i", 0.1974, 0.8937, 0.3968], ["Na", "2i", 0.4072, 0.8024, 0.7975], ["W", "2i", 0.3986, 0.2954, 0.7885], ["O", "2i", 0.147, 0.0126, 0.7281], ["O", "2i", 0.1516, 0.4317, 0.7128], ["O", "2i", 0.3434, 0.3837, 0.0801], ["O", "2i", 0.3502, 0.8217, 0.1159], ["O", "2i", 0.4873, 0.2683, 0.55]], "relaxed_in": "r²SCAN", "starting_structure": "a calculated one from the Alexandria database"}, "values": {"filled_shells": {"W 5d": {"electrons_per_atom": 3.1, "centre_eV": -3.81, "lower_mark_eV": -4.5, "upper_mark_eV": -2.8}, "O 2p": {"electrons_per_atom": 5.1, "centre_eV": -1.78, "lower_mark_eV": -4.0, "upper_mark_eV": -0.2}}, "shares_within_0.3_eV_of_the_valence_band_top_percent": {"O 2p": 98, "the rest": 2}, "shares_within_0.3_eV_of_the_conduction_band_bottom_percent": {"W 5d": 65, "O 2p": 26, "the rest": 9}, "shares_of_the_highest_filled_state_percent": {"O 2p": 98, "the rest": 1}, "shares_of_the_lowest_empty_state_percent": {"W 5d": 67, "O 2p": 23, "the rest": 10}}, "ground_state": {"method": "r²SCAN", "program": "our DFT code", "energy_above_hull_meV_per_atom": 0, "magnetic_order": "none"}, "run_times": {"this_property": ["Our DFT code, r²SCAN single point with density of states (20 atoms, 100 k-points, 880-point k-mesh for the density of states): 93 s on 16 vCPUs (Intel Xeon)."]}}